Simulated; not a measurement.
{"about": "The threshold displacement energy is the least kinetic energy that one atom of a crystal has to be given for a defect to be left behind. It decides which ions and electrons damage the crystal in plasma etching, ion implantation and electron microscopy, and it depends strongly on the direction of the kick.", "case": "Si, bonded to 4 O, in SiO2 (α-quartz structure), kicked in one direction (about 3° off [0 0 0 1], 42° from pointing at a bonded neighbour)", "series": ["Displacing Si, bonded to 4 O, in SiO2 (α-quartz structure), as the kick's direction (indexed in hexagonal axes) changes", "Displacing an atom A, bonded to 4 X, in crystals AX2 of the α-quartz structure, with the kick's direction fixed (about 3° off [0 0 0 1], 42° from pointing at a bonded neighbour), as the crystal changes"], "method": "Born–Oppenheimer molecular dynamics in r²SCAN, in VASP (plane waves to 400 eV, the PAW files Si_GW, O_GW_new, the Γ point alone, no spin, and Gaussian smearing of 0.1 eV), in a cell of 180 atoms at the lattice constants of r²SCAN. One atom of the relaxed crystal is given the kick, and our own velocity Verlet integrator moves the atoms on VASP's forces. Friction on the half of the atoms that lie farthest from the kick stands in for the rest of the crystal. A trajectory ends once every atom is back on a site of its own element, though not necessarily its first one, or once the damage has stopped changing. What is left is then relaxed, and counts as damage if an atom is still out of place and the cell lies over 0.5 eV above the perfect one. The kick is raised in strides of 20%, or more while no atom gets far, and the first stride that leaves damage is halved. Where an atom first went over 1.8 bonds and came back, at under two thirds of the threshold, the kicks 9.5% on either side are tried too.", "limits": "The nuclei are classical and start at rest, with no thermal or zero-point motion, which would blur the threshold. The electrons stay in their lowest state without spin, so excited states and doping play no part. The cell as a whole is neutral, though a vacancy and an interstitial in it can take opposite charges. Damage counts as lasting if it's still there at the end, however small the barrier to its healing, so much of it may not survive at room temperature. A stronger kick doesn't always leave more damage, and a narrow window of damage can be missed between the kicks that were tried, or below them.", "tests_of_the_method": "The cell's size, the friction and the rules for ending a trajectory were tested without DFT, on 180 thresholds in eight classical models of Si, diamond, SiC, GaN, CdTe, quartz and MgO, against longer runs in cells of about 4,000 atoms with no friction, and with the damage relaxed in both. Of the thresholds for any damage, 60% were the same and 86% within 20%, but 8% differed by over a factor of 1.5, and those for a vacancy and an interstitial did about as well. In the same models a search in steps of 9.5% found a lower window of damage in a tenth of the cases, a median 30% lower. The PAW files' errors at short range are from two free atoms' energy in r²SCAN, in VASP at 400 eV, less that with all electrons, in PySCF. Of 24 relaxed vacancy–interstitial pairs that were drawn at random (in Al2O3, AlN, GaAs, Ge, MgO, Si3N4, SiC, SiGe, SiO2), and run for 0.5 ps at about 250 K, 24 lasted. ", "lab_check": "In oxides this method missed its check against measurements. It sets r²SCAN's least threshold for a vacancy and an interstitial, over 10 to 16 directions, against one study's least threshold for each atom, as measured by irradiation with electrons: Al in Al2O3, 16.4 against 18 eV (−9%, Radiation Effects 74, 181 (1983)); O in Al2O3, 21.6 against 76 eV (−72%, Radiation Effects 74, 181 (1983)); O in MgO, 19.7 against 49 eV (−60%, J. Chem. Phys. 90, 807 (1989)). Other measurements for O in Al2O3 run from 40 to 90 eV. The median error is 60%, against a pass mark of 25%. Of the 3 pairs whose measured values differ by a factor of 1.5 or more, 3 are in the right order, against a mark of 80%, and the error in their log ratios is 81% of those ratios' size, against a mark of 50%. That is 3 of the 6 atoms that were planned, and the rest were left out for their cost and their little use in chips. Our damage may be among any element and has to last only a picosecond or less, whereas a measurement is put down to one element, and sees only defects that last far longer. The cause of the miss isn't known. These lowest pairs were each run for 0.5 ps at about 280 K and at 890 K. That of O in Al2O3 healed in one of its two runs, but the next lowest, at 23.7 eV, lasted, as did the other two.", "crystal_in_r²SCAN": {"name": "SiO2 (α-quartz structure)", "axes_in_which_directions_are_indexed_Å": {"a": [4.908, 0.0, 0.0], "b": [-2.454, 4.25, 0.0], "c": [0.0, 0.0, 5.402]}, "volume_per_atom_Å³": 12.52, "masses_Da": {"Si": 28.08, "O": 16.0}, "shortest_distance_between_the_supercell's_images_Å": 14.1, "the_struck_atom's_bonds_Å": {"O": [1.62, 1.62, 1.62, 1.62]}, "the_struck_atom's_Bader_charge": 3.23, "mean_Bader_charges": {"Si": 3.23, "O": -1.62}}, "direction": {"name": "about 3° off [0 0 0 1], 42° from pointing at a bonded neighbour", "unit_vector": [0.035, 0.039, 0.999], "atoms_near_its_line": [{"element": "O", "ahead_Å": 0.63, "aside_Å": 1.49}, {"element": "O", "ahead_Å": 1.19, "aside_Å": 1.1}, {"element": "O", "ahead_Å": 4.27, "aside_Å": 0.9}]}, "threshold_displacement_energy_in_r²SCAN": {"for_any_lasting_damage": {"eV": 44.8, "between_eV": [42.8, 46.9]}, "for_a_vacancy_and_an_interstitial": {"eV": 44.8, "between_eV": [42.8, 46.9]}, "about": "Each is the middle of the two kicks that it lies between. The second needs an empty site: one that is left over when as many sites as possible are each given an atom of their own, within 0.8 of their shortest bond, or 0.65 for an atom of another element that has a nearer site. In this open network, an atom with up to four neighbours also fills its first site while it keeps half of them, and has no bond to its own element. And a left-over site with up to four neighbours counts as empty only if the changes in all the atoms' coordination numbers, taken without sign and with 2 more for each bond between anions, add up to more than its own number of neighbours. Otherwise the network is taken to have only switched bonds. The second is usually sought up to three times the first, or 153 eV. The first also counts switched bonds and swapped atoms, if they cost over 0.5 eV. Either counts damage among any of the crystal's elements, and not only the struck one."}, "kicks_tried_in_r²SCAN": [{"kick_eV": 11.9, "outcome": "no damage: the crystal healed", "farthest_move_of_the_struck_atom_Å": 0.96, "most_kinetic_energy_of_another_atom_eV": 1.9, "fs": 93, "steps": 34, "drift_in_energy_as_percent_of_the_kick": 2.2}, {"kick_eV": 17.2, "outcome": "no damage: the crystal healed", "farthest_move_of_the_struck_atom_Å": 1.4, "most_kinetic_energy_of_another_atom_eV": 2.5, "fs": 114, "steps": 46, "drift_in_energy_as_percent_of_the_kick": 1.3}, {"kick_eV": 20.6, "outcome": "no damage: the crystal healed", "farthest_move_of_the_struck_atom_Å": 1.86, "most_kinetic_energy_of_another_atom_eV": 3.1, "fs": 174, "steps": 70, "drift_in_energy_as_percent_of_the_kick": 2.4}, {"kick_eV": 22.6, "outcome": "no damage: the crystal healed", "farthest_move_of_the_struck_atom_Å": 2.28, "most_kinetic_energy_of_another_atom_eV": 3.1, "fs": 159, "steps": 73, "drift_in_energy_as_percent_of_the_kick": -0.4}, {"kick_eV": 24.8, "outcome": "no damage: the crystal healed", "farthest_move_of_the_struck_atom_Å": 2.95, "most_kinetic_energy_of_another_atom_eV": 3.3, "fs": 229, "steps": 105, "drift_in_energy_as_percent_of_the_kick": 1.4}, {"kick_eV": 27.1, "outcome": "no damage: the crystal healed", "farthest_move_of_the_struck_atom_Å": 3.3, "most_kinetic_energy_of_another_atom_eV": 3.5, "fs": 316, "steps": 145, "drift_in_energy_as_percent_of_the_kick": 0.4}, {"kick_eV": 29.7, "outcome": "no damage: the crystal healed", "farthest_move_of_the_struck_atom_Å": 3.41, "most_kinetic_energy_of_another_atom_eV": 3.7, "fs": 333, "steps": 146, "drift_in_energy_as_percent_of_the_kick": 1.8}, {"kick_eV": 35.7, "outcome": "no damage: the crystal healed", "farthest_move_of_the_struck_atom_Å": 3.85, "most_kinetic_energy_of_another_atom_eV": 4.1, "fs": 353, "steps": 149, "drift_in_energy_as_percent_of_the_kick": 1.1}, {"kick_eV": 42.8, "outcome": "no damage: the crystal healed", "farthest_move_of_the_struck_atom_Å": 5.37, "most_kinetic_energy_of_another_atom_eV": 4.5, "fs": 344, "steps": 157, "drift_in_energy_as_percent_of_the_kick": 2.3}, {"kick_eV": 46.9, "outcome": "damage (empty sites: 1 Si; atoms between sites or sharing one: 3 O and 2 Si; atoms that are shifted, but keep their neighbours: 2 O)", "farthest_move_of_the_struck_atom_Å": 6.52, "most_kinetic_energy_of_another_atom_eV": 4.6, "fs": 549, "steps": 206, "drift_in_energy_as_percent_of_the_kick": 0.8}, {"kick_eV": 51.4, "outcome": "damage (empty sites: 1 Si; atoms between sites or sharing one: 1 O and 1 Si)", "farthest_move_of_the_struck_atom_Å": 7.76, "most_kinetic_energy_of_another_atom_eV": 4.9, "fs": 478, "steps": 200, "drift_in_energy_as_percent_of_the_kick": 1.1}], "course_of_the_weakest_damaging_kick_in_r²SCAN": {"kick_eV": 46.9, "columns": ["fs", "the struck atom's distance from its site, Å", "its kinetic energy, eV", "the cell's potential energy, eV"], "rows": [[3.77, 0.65, 37.26, 8.82], [5.08, 0.85, 32.96, 11.3], [7.19, 1.16, 29.47, 12.09], [11.07, 1.69, 26.94, 15.23], [16.87, 2.44, 22.48, 19.14], [24.18, 3.29, 16.86, 25.74], [36.71, 4.31, 6.55, 32.83], [55.16, 5.02, 4.13, 31.61], [82.89, 5.85, 0.93, 34.92], [124.14, 6.39, 0.15, 33.1], [184.8, 6.29, 0.25, 31.13], [275.71, 5.49, 0.4, 26.93], [414.99, 4.97, 0.12, 23.67]], "highest_potential_energy": {"eV": 35.67, "as_percent_of_the_kick": 76, "fs": 73.8, "the_struck_atom's_distance_from_its_site_Å": 5.61}, "most_kinetic_energy_of_another_atom": {"element": "O", "eV": 4.65, "fs": 7.9}, "closest_approaches_Å": {"O–O": 1.32, "O–Si": 1.26, "Si–Si": 1.83}, "error_of_the_PAW_files_for_two_free_atoms_that_close_as_percent_of_the_kick": {"O–O": 0.1, "O–Si": 0.1}}, "what_it_leaves_in_r²SCAN": {"kick_eV": 46.9, "the_struck_atom_ends": "between sites, 4.9 Å from its start", "empty_sites": [{"element": "Si", "from_the_struck_atom's_site_Å": 0.0}], "atoms_out_of_place": 7, "the_six_that_moved_most": [{"atom": "the struck Si (number 0)", "moved_Å": 4.93, "nearest_site": "O", "from_that_site_Å": 1.67, "from_the_nearest_empty_site_or_its_periodic_image_Å": 4.93, "neighbours_Å": [["O", 1.64], ["O", 1.96], ["O", 2.06], ["Si", 2.69], ["Si", 2.69]]}, {"atom": "another Si (number 119)", "moved_Å": 1.36, "nearest_site": "Si", "from_that_site_Å": 1.36, "from_the_nearest_empty_site_or_its_periodic_image_Å": 2.64, "neighbours_Å": [["O", 1.52], ["O", 1.64], ["O", 1.65], ["O", 1.88]]}, {"atom": "another O (number 60)", "moved_Å": 0.99, "nearest_site": "O", "from_that_site_Å": 0.99, "from_the_nearest_empty_site_or_its_periodic_image_Å": 6.72, "neighbours_Å": [["Si", 1.62], ["Si", 1.62]], "note": "It keeps the neighbours that it started with."}, {"atom": "another O (number 121)", "moved_Å": 0.93, "nearest_site": "O", "from_that_site_Å": 0.93, "from_the_nearest_empty_site_or_its_periodic_image_Å": 4.34, "neighbours_Å": [["Si", 1.64], ["Si", 1.66]]}, {"atom": "another O (number 93)", "moved_Å": 0.89, "nearest_site": "O", "from_that_site_Å": 0.89, "from_the_nearest_empty_site_or_its_periodic_image_Å": 1.76, "neighbours_Å": [["O", 1.47], ["Si", 1.69]]}, {"atom": "another O (number 61)", "moved_Å": 0.81, "nearest_site": "O", "from_that_site_Å": 0.81, "from_the_nearest_empty_site_or_its_periodic_image_Å": 7.9, "neighbours_Å": [["Si", 1.61], ["Si", 1.62]], "note": "It keeps the neighbours that it started with."}], "atoms_that_took_a_like_atom's_site": 0, "stored_as_percent_of_the_kick": 38}, "energies_by_method": {"about": "Single points in VASP, without spin, on the r²SCAN structures from the kick of 46.9 eV, each less the perfect cell's energy in the same method. They show how far the methods agree on the energies behind the threshold, and aren't thresholds themselves.", "potential_energy_of_its_highest_frame": {"r²SCAN": {"eV": 35.67}, "PBEsol": {"eV": 32.78, "percent_over_r²SCAN": -8.1}, "RPBE": {"eV": 32.52, "percent_over_r²SCAN": -8.8}, "HSE06": {"eV": 37.44, "percent_over_r²SCAN": 5.0}, "with_other_settings": {"r²SCAN on four k-points": {"eV": 35.66, "percent_over_r²SCAN": 0.0}}, "the_methods_agree_on_its_sign": true}, "spin": "In r²SCAN, a start from parallel moments on the atoms around the damage finds no lower state with spin."}, "projectiles_from_r²SCAN's_threshold_for_any_damage": {"about": "The least energy with which each could hand a free atom of this element 44.8 eV, in one head-on collision. These aren't a real ion's thresholds: it loses energy on its way in and pushes on several atoms at once, but in a compound can hand on more by way of another element's atom.", "ions_eV": {"H": 335.0, "He": 103.0, "B": 55.8, "F": 46.5, "Ar": 46.2, "As": 56.5, "Xe": 77.2}, "electron_keV": 409.0}, "structures": {"about": "Lengths are in Å, positions are Cartesian, and atoms are counted from 0.", "primitive_cell": {"symbols": ["Si", "Si", "Si", "O", "O", "O", "O", "O", "O"], "cell": [[4.9076, 0.0, 0.0], [-2.4538, 4.2501, 0.0], [0.0, 0.0, 5.4025]], "positions": [[2.2936, 0.0, 3.6016], [3.7608, 1.9863, 1.8008], [1.307, 2.2638, 0.0], [-1.0976, 3.095, 2.9776], [0.3223, 1.752, 1.1768], [0.7753, 3.6532, 4.7784], [3.2291, 0.5969, 2.4248], [1.3562, 1.1551, 4.2256], [2.7761, 2.4981, 0.624]]}, "struck_atom_of_the_primitive_cell": 0, "supercell_in_primitive_vectors": [[-1, -3, 1], [3, 1, -1], [0, 2, 2]], "struck_atom_of_the_supercell": {"number": 0, "starts_at": [7.2, -8.5, 9.005]}, "supercell_after_the_kick_of_46.9_eV": {"symbols": ["Si", "Si", "Si", "O", "O", "O", "O", "O", "O", "Si", "Si", "Si", "O", "O", "O", "O", "O", "O", "Si", "Si", "Si", "O", "O", "O", "O", "O", "O", "Si", "Si", "Si", "O", "O", "O", "O", "O", "O", "Si", "Si", "Si", "O", "O", "O", "O", "O", "O", "Si", "Si", "Si", "O", "O", "O", "O", "O", "O", "Si", "Si", "Si", "O", "O", "O", "O", "O", "O", "Si", "Si", "Si", "O", "O", "O", "O", "O", "O", "Si", "Si", "Si", "O", "O", "O", "O", "O", "O", "Si", "Si", "Si", "O", "O", "O", "O", "O", "O", "Si", "Si", "Si", "O", "O", "O", "O", "O", "O", "Si", "Si", "Si", "O", "O", "O", "O", "O", "O", "Si", "Si", "Si", "O", "O", "O", "O", "O", "O", "Si", "Si", "Si", "O", "O", "O", "O", "O", "O", "Si", "Si", "Si", "O", "O", "O", "O", "O", "O", "Si", "Si", "Si", "O", "O", "O", "O", "O", "O", "Si", "Si", "Si", "O", "O", "O", "O", "O", "O", "Si", "Si", "Si", "O", "O", "O", "O", "O", "O", "Si", "Si", "Si", "O", "O", "O", "O", "O", "O", "Si", "Si", "Si", "O", "O", "O", "O", "O", "O"], "cell": [[2.4538, -12.7503, 5.4025], [12.269, 4.2501, -5.4025], [-4.9076, 8.5002, 10.8049]], "positions": [[4.58, -8.89, 13.16], [8.6, -6.75, 7.2], [6.2, -6.26, 5.45], [3.9, -5.42, 8.47], [5.1, -6.84, 6.47], [6.12, -4.62, 9.92], [8.44, -8.27, 7.38], [6.32, -7.12, 9.08], [7.6, -5.93, 6.18], [4.89, -4.24, 8.94], [6.16, -2.25, 7.05], [3.73, -2.02, 5.32], [1.36, -1.15, 8.38], [2.8, -2.48, 6.57], [3.29, -0.65, 10.15], [5.55, -3.63, 7.59], [3.93, -3.16, 9.68], [5.23, -1.7, 5.85], [4.79, -4.16, 14.42], [6.25, -2.14, 12.68], [3.79, -2.04, 10.82], [1.36, -1.14, 13.76], [2.72, -2.5, 11.94], [3.31, -0.58, 15.49], [5.87, -3.52, 13.4], [3.84, -3.08, 15.13], [5.23, -1.76, 11.48], [2.25, 0.06, 3.56], [3.92, 2.11, 2.06], [1.48, 2.29, 0.23], [-1.2, 3.17, 2.96], [0.37, 1.79, 1.32], [0.59, 3.68, 4.88], [3.2, 0.67, 2.4], [1.39, 1.25, 4.24], [2.81, 2.79, 1.05], [2.3, -0.02, 9.05], [3.79, 1.86, 7.07], [1.15, 2.28, 5.41], [-1.14, 3.0, 8.48], [0.23, 1.67, 6.58], [0.66, 3.62, 10.33], [3.23, 0.62, 7.86], [1.39, 1.14, 9.68], [2.6, 2.62, 6.19], [2.32, 0.01, 14.38], [3.77, 2.03, 12.61], [1.31, 2.24, 10.88], [-1.13, 2.99, 13.79], [0.4, 1.64, 12.08], [0.74, 3.63, 15.63], [3.22, 0.62, 13.16], [1.42, 1.18, 15.03], [2.79, 2.57, 11.42], [-0.45, 4.2, 9.29], [1.03, 6.29, 7.35], [-1.27, 6.51, 5.44], [-3.59, 7.38, 8.47], [-2.22, 6.0, 6.65], [-1.44, 7.64, 9.99], [0.1, 5.38, 8.32], [-1.52, 5.0, 10.19], [0.25, 6.65, 6.0], [-0.19, 4.15, 14.42], [1.37, 6.02, 12.56], [-1.18, 6.39, 10.96], [-3.78, 7.53, 13.8], [-2.1, 6.36, 12.27], [-1.76, 7.86, 15.51], [0.79, 4.67, 13.23], [-1.14, 5.34, 14.98], [0.38, 6.5, 11.38], [9.68, -4.22, 3.56], [11.11, -2.26, 1.73], [8.67, -2.09, -0.05], [6.39, -1.36, 2.92], [7.74, -2.72, 1.11], [8.24, -0.58, 4.7], [10.54, -3.66, 2.31], [8.76, -3.07, 4.19], [10.13, -1.76, 0.54], [9.61, -4.35, 9.05], [11.04, -2.24, 7.29], [8.7, -1.97, 5.38], [6.19, -1.18, 8.28], [7.66, -2.47, 6.51], [8.22, -0.66, 9.94], [10.4, -3.64, 7.84], [8.7, -3.25, 9.79], [10.12, -1.69, 6.07], [7.29, -0.15, 3.47], [8.71, 1.92, 1.78], [6.26, 2.36, 0.06], [4.12, 2.61, 3.66], [5.27, 1.83, 1.23], [5.25, 3.32, 4.27], [8.18, 0.46, 2.26], [6.31, 0.97, 4.06], [7.79, 2.5, 0.59], [7.15, -0.04, 8.9], [8.45, 2.1, 7.06], [6.07, 2.14, 5.11], [3.94, 3.2, 8.09], [5.11, 1.53, 6.3], [5.83, 3.54, 10.0], [7.91, 0.71, 7.68], [6.2, 1.0, 9.69], [7.4, 2.65, 5.92], [7.16, 0.09, 14.52], [8.68, 2.01, 12.65], [6.27, 2.19, 10.79], [3.81, 3.09, 13.83], [5.25, 1.85, 11.99], [5.78, 3.76, 15.5], [8.11, 0.69, 13.35], [6.23, 1.19, 15.24], [7.75, 2.41, 11.37], [4.95, 4.28, 8.91], [6.28, 6.33, 7.07], [4.6, 6.78, 4.36], [1.41, 7.62, 8.13], [2.34, 5.33, 7.05], [3.14, 7.74, 10.13], [5.8, 4.93, 7.74], [3.89, 5.28, 9.58], [5.41, 6.71, 5.79], [14.45, -4.19, 3.64], [16.03, -2.25, 1.87], [13.61, -2.0, 0.0], [11.17, -1.16, 2.92], [12.56, -2.53, 1.11], [12.96, -0.59, 4.82], [15.42, -3.61, 2.5], [13.45, -3.08, 4.24], [14.98, -1.65, 0.77], [12.08, 0.0, 3.59], [13.6, 1.98, 1.8], [11.14, 2.27, 0.01], [8.74, 2.92, 3.05], [10.21, 1.71, 1.21], [10.66, 3.69, 4.7], [13.07, 0.6, 2.45], [11.12, 1.15, 4.19], [12.62, 2.51, 0.62], [12.22, -0.07, 9.09], [13.54, 1.98, 7.21], [11.05, 2.26, 5.36], [8.63, 3.13, 8.31], [9.9, 1.82, 6.41], [10.65, 3.49, 10.15], [13.03, 0.58, 7.84], [11.55, 1.06, 10.01], [12.49, 2.44, 6.06], [9.6, 4.18, 3.58], [11.03, 6.22, 1.83], [8.64, 6.67, 0.1], [6.05, 7.18, 3.24], [7.67, 6.45, 1.35], [8.23, 7.8, 4.69], [10.42, 4.82, 2.33], [8.65, 5.27, 4.27], [10.14, 6.91, 0.67], [9.7, 4.15, 9.01], [11.17, 6.11, 7.22], [8.76, 6.44, 5.38], [6.21, 7.46, 8.23], [7.83, 6.08, 6.66], [8.15, 7.83, 10.06], [10.64, 4.71, 7.82], [8.86, 5.34, 9.69], [10.26, 6.59, 5.95], [7.19, 8.52, 8.95], [8.6, 10.64, 7.26], [6.24, 10.79, 5.38], [3.73, 11.77, 8.41], [5.28, 10.5, 6.64], [5.67, 12.15, 10.23], [8.13, 9.21, 7.82], [6.27, 9.65, 9.65], [7.74, 11.04, 5.95]]}}, "run_times": ["r²SCAN relaxation of the crystal's own cell in VASP (9 atoms): 445 s on 16 vCPUs (AMD EPYC).", "r²SCAN relaxation in VASP (180 atoms): 1,150 s on 32 vCPUs (AMD EPYC).", "a leg of a r²SCAN trajectory in VASP, 62 runs (180 atoms): 435 to 7,638 s each on 32 vCPUs (AMD EPYC, Intel Xeon).", "r²SCAN relaxation after a trajectory, in VASP, 2 runs (180 atoms): 1,271 to 1,504 s each on 32 vCPUs (AMD EPYC).", "single points in VASP (r²SCAN, PBEsol, RPBE), 3 runs (180 atoms): 288 to 959 s each on 32 vCPUs (AMD EPYC, Intel Xeon).", "single point in VASP (r²SCAN), 4 runs (180 atoms): 277 to 2,270 s each on 32 vCPUs (AMD EPYC, Intel Xeon).", "single points in VASP (r²SCAN, HSE06), 3 runs (180 atoms): 1,602 to 3,422 s each on 32 vCPUs (AMD EPYC).", "r²SCAN single point in VASP, with Bader's charges by critic2 (180 atoms): 228 s on 32 vCPUs (Intel Xeon)."]}